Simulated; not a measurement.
{"formula": "LaRuRhSi2", "space_group": "I-4m2", "property": "Mössbauer parameters", "of": {"nucleus": "99Ru"}, "method": {"name": "r²SCAN", "program": "dft", "known_error": "In our tests its isomer shifts missed 11 measured ones by 0.06 mm/s on average, of a range of 1.9."}, "notes": ["The parameters are for atoms at rest. Velocities are for the γ ray of 89.4 keV. The coupling is eQVzz, for the excited level's tabulated quadrupole moment Q of +231 mb (Stone, IAEA, INDC(NDS)-0833, 2021).", "The isomer shift is against Ru metal, from the density at the nucleus by a straight line that is fitted to the measured shifts of 11 sites. Four of those are complex ions, which we calculated in salts of our own choice. We haven't compared this nucleus's calculated couplings with measured ones."], "structure": {"cell": {"a": 4.176, "c": 10.173}, "sites": [["La", "2a", 0, 0, 0], ["Ru", "2c", 0, 0.5, 0.25], ["Rh", "2d", 0, 0.5, 0.75], ["Si", "4e", 0, 0, 0.3642]], "relaxed_in": "r²SCAN", "starting_structure": "a calculated one from the Open Quantum Materials Database"}, "values": {"sites": {"Ru": {"isomer_shift_mm_per_s": -0.31, "quadrupole_coupling_mm_per_s": 0.01, "Vzz_1e21_V_per_m2": 0.148, "asymmetry": 0, "Vzz_axis": "along c"}}}, "ground_state": {"method": "r²SCAN", "program": "dft", "energy_above_hull_meV_per_atom": 0, "magnetic_order": "none"}, "notes_on_the_results": {"notes": ["By Löwdin's projections, Ru's d orbitals hold 7.51 electrons, and dxy + dx²−y² − (dxz + dyz)/2 − dz² is −0.18, with z along the axis of Vzz. These counts move charge from anions to cations, so they compare only between sites with like neighbours, and to about 0.03 electron. A positive imbalance makes Vzz more positive, but uneven p orbitals, which aren't counted, often outweigh it."]}, "run_times": {"this_property": ["r²SCAN single point with electric field gradients, 2 runs (5 atoms): 32 s (2,025 k-points) and 36 s (4,608 k-points) on 4 vCPUs (AMD EPYC).", "r²SCAN single point (5 atoms, 972 k-points): 16 s on 4 vCPUs (AMD EPYC).", "Together these used 5.6 vCPU-minutes."]}}